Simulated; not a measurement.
{"formula": "ScTi3Zn4", "space_group": "P4/mmm", "property": "plasma frequency and Fermi velocity", "method": {"name": "r²SCAN", "program": "The DFT code and BoltzTraP2 26.3.1", "known_error": "In our tests on 28 metals, its plasma frequencies missed the measured ones by 13% in the median and were mostly too high, most of all in the magnets Fe and FeSn, at 1.7 and 2.6 times the measured."}, "notes": ["BoltzTraP2 interpolated the bands from 960 irreducible k-points. The sums over the Fermi surface are at 300 K, without spin–orbit coupling, averaged over magnetic domains. The plasma frequency is Drude's, unscreened. All electrons are taken to have one mean free path λ, which isn't calculated. Correlations that make electrons heavier are left out.", "These are the figures of the magnetic order that is given, and can change much with that order.", "The remaining notes are on the crystal's structure and ground state.", "r²SCAN can give a metal moments that are too large, or that the real one lacks, and can choose the wrong order."], "caution": "The crystal's structure or ground state is in some doubt; see the notes after the results.", "structure": {"cell": {"a": 4.528, "c": 6.316}, "sites": [["Sc", "1a", 0, 0, 0], ["Ti", "1b", 0, 0, 0.5], ["Ti", "1c", 0.5, 0.5, 0], ["Ti", "1d", 0.5, 0.5, 0.5], ["Zn", "4i", 0, 0.5, 0.2602]], "relaxed_in": "r²SCAN", "starting_structure": "a calculated one from the Alexandria database"}, "values": {"plasma_frequency_eV": 2.23, "rms_fermi_velocity_1e5_m_per_s": 3.23, "resistivity_times_mean_free_path_1e-16_ohm_m2": 34.4, "lowest_plasma_frequency_eV": 2.14, "highest_plasma_frequency_eV": 2.41, "resistivity_times_mean_free_path_along_best_axis_1e-16_ohm_m2": 28.4, "resistivity_times_mean_free_path_along_worst_axis_1e-16_ohm_m2": 38.4}, "ground_state": {"method": "r²SCAN", "program": "dft", "energy_above_hull_meV_per_atom": 37, "magnetic_order": "antiferromagnetic"}, "notes_on_the_results": {"notes": ["The plasma frequency is 2.14 eV in the ab plane and 2.41 along c, with a root mean square of 2.23. On their own k-mesh, these sums have 0.30 states per eV and atom at the Fermi level.", "The resistivity times λ is 38.4 × 10⁻¹⁶ Ω m² in the ab plane and 28.4 along c, with a harmonic mean of 34.4.", "The remaining notes are on the crystal's structure and ground state.", "In its magnetic order, a distortion strains the crystal by up to 1.6%, which is averaged out in the structure that is given."]}, "run_times": {"this_property": ["r²SCAN single point with band energies, 8 runs (16 atoms, 360 k-points, spin-polarised): from 26 s (bands at 63 k-points) to 1.7 min (bands at 320 k-points) on 16 vCPUs, summing to 7.2 min.", "BoltzTraP2, band interpolation and Boltzmann transport, 4 runs (16 atoms): from 5 s (16 bands, 150 irreducible k-points) to 13 s (18 bands, 960 irreducible k-points) on 4 vCPUs (AMD EPYC), summing to 32 s.", "Together these used 2.0 vCPU-hours."]}}